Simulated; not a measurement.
{"formula": "Cs2Co2PtSe4", "space_group": "Fmmm", "property": "magnetic ground state among collinear orders", "method": {"name": "r²SCAN+rVV10", "program": "dft", "known_error": "On insulators without a U in our tests, it told rightly whether a magnet has a net moment or is an antiferromagnet in 124 of 135, missed measured ordered moments by 0.4 μB on average, and gave an order to 9 of 22 that really have none. Its competing phases and elements may have used any of our builds. Put on one zero, their energies agreed within 0.13 meV per atom in nine of ten, but about one magnetic run in fifty ended in another state."}, "notes": ["The moments are spins alone, and a site's is that within a sphere whose radius is about 0.4 of its atom's shortest bond.", "The values with spin–orbit coupling rest on a further run, with no atom moved and the spins started along c. All the others leave it out.", "r²SCAN's large moments can open a gap in a chalcogenide or pnictide of Fe, Co or Ni that is really a metal, as FeSe is, though a real gap may also be over twice as wide."], "caution": "Some of these results are doubtful; see the notes after them.", "values": {"magnetic_order": "antiferromagnetic", "kind_of_order_is_decided_in_this_method": true, "net_moment_μB_per_formula_unit": 0.0, "site_moments_μB": {"Co": [1.22, -1.22]}, "with_spin_orbit": {"sizes_of_spin_moments_μB": {"Co": 1.21}}, "without_it_on_the_same_k_points": {"sizes_of_spin_moments_μB": {"Co": 1.22}}, "list_of_orders": [{"order": "spins opposed in all of the Co–Co pairs at 3.07 Å, all at 5.44 Å and none at 7.17 Å", "energy_meV_per_magnetic_atom": -30}, {"order": "the ground state's order (spins opposed in all of the Co–Co pairs at 3.07 Å, all at 5.44 Å and all at 7.17 Å)", "energy_meV_per_magnetic_atom": -30}, {"order": "spins opposed in all of the Co–Co pairs at 3.07 Å, none at 5.44 Å and none at 7.17 Å", "energy_meV_per_magnetic_atom": -29}, {"order": "spins opposed in all of the Co–Co pairs at 3.07 Å, none at 5.44 Å and all at 7.17 Å", "energy_meV_per_magnetic_atom": -29}, {"order": "parallel spins", "energy_meV_per_magnetic_atom": 0}]}, "structure": {"cell": {"a": 6.207, "b": 10.809, "c": 14.385}, "sites": [["Cs", "8i", 0, 0, 0.3403], ["Co", "8e", 0.25, 0.25, 0], ["Pt", "4a", 0, 0, 0], ["Se", "16m", 0, 0.1745, 0.1105]], "relaxed_in": "r²SCAN+rVV10", "starting_structure": "a calculated one, made by putting other elements into a structure from the Materials Project or the Crystallography Open Database and relaxing it with the learned potential PET-OMat"}, "ground_state": {"method": "r²SCAN+rVV10", "program": "dft", "energy_above_hull_meV_per_atom": 58}, "notes_on_the_results": {"notes": ["By their coarse meshes of k-points, the list's energies can be several meV off.", "Spins are opposed in all of the Co–Co pairs at 3.10 Å. The spins form alternating (111) layers, 2.5 Å apart.", "This is the lowest state found from 21 collinear starts. The list's distances and energies, per Co, are from rougher runs with fewer k-points, on the structure relaxed from parallel spins. With the two compared states relaxed and with the full k-points, this state lies 35 meV per Co below parallel spins. The order that is lowest in the list has no final run to set against this one, so the pattern of the opposed spins is in doubt. The list leaves out further states, from −14.8 up."]}}